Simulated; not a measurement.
{"formula": "Ce6Pd6P17", "space_group": "I-43m", "property": "a calculation that gave no result", "of": {"calculation": "magnetocrystalline anisotropy", "settings": {"functional": "r2SCAN", "self-consistent": false}}, "method": {"name": "magnetocrystalline anisotropy, for the crystal as relaxed in r²SCAN", "program": "dft"}, "notes": ["The remaining notes are on the crystal's structure and ground state.", "r²SCAN leaves the 4f electron of trivalent Ce at the Fermi level, which can make an insulator a metal. A partly filled 4f shell has several states in r²SCAN, and a calculation can end in one that is up to 0.1 eV per atom above the lowest.", "r²SCAN can give a metal moments that are too large, or that the real one lacks, and can choose the wrong order."], "caution": "The crystal's structure or ground state is in some doubt; see the notes after the results.", "structure": {"cell": {"a": 10.404}, "sites": [["Ce", "12e", 0.2846, 0, 0], ["Pd", "12d", 0.25, 0.5, 0], ["P", "2a", 0, 0, 0], ["P", "8c", 0.2178, 0.2178, 0.2178], ["P", "24g", 0.2104, 0.2104, 0.4293]], "relaxed_in": "r²SCAN", "starting_structure": "a measured one from the Crystallography Open Database"}, "ground_state": {"method": "r²SCAN", "program": "dft", "energy_above_hull_meV_per_atom": 36, "magnetic_order": "ferromagnetic", "kind_of_order_is_decided_in_this_method": false}, "notes_on_the_results": {"notes": ["No orbital moments are given, since the spins' response to spin–orbit coupling could not be solved. By its cubic symmetry the crystal has no anisotropy of second order.", "The remaining notes are on the crystal's structure and ground state.", "The magnetic order is undecided, since the lowest states are too close to rank with confidence."]}, "run_times": {"this_calculation": ["r²SCAN single point with force-theorem magnetic anisotropy, stopped by an error (58 atoms, 32 k-points, spin-polarised): 37 min on 16 vCPUs (AMD EPYC)."]}}